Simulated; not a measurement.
{"formula": "Li2NiP2O7", "space_group": "P2_1", "property": "orbital make-up of the electronic states", "method": {"name": "r²SCAN+U (U = 2.4 eV on Ni), with Löwdin's projections of the states", "program": "our DFT code", "known_error": "In our tests on eleven compounds of Cr to Ni, VASP's U, which acts on other orbitals than our DFT code's, gave the d states 1 to 9 points more of the valence edge, in one made the lowest empty state another band's, and moved the d states' centre up by up to 0.4 eV and the anion's p down by up to 0.6 in the five where those were compared, while another choice of orbitals often changes a share by 10 to 60% of itself."}, "notes": ["Our DFT code projects the states on free atoms' orbitals, made orthogonal by Löwdin's method, and our own script averages over energy, so counts and shares are approximate.", "A shell's centre is the mean energy of the middle 80% of its filled states, over all its element's atoms, and its marks are the means around their 10% and 90% points. Its count includes its share of the bonds, so a formally empty shell has one too.", "What a shell has below the lowest energy that is counted, as in the 2s bands of N, O and F, is left out, so its count can be short.", "Energies are from the valence-band top, and states are counted down to −12 eV. A shell may have gaps between its marks, so its centre is a mean and needn't be a level. Weight in a distant band can pull a mark far out, and the centre too.", "The U lowers the filled states of the shell that it acts on and raises the empty ones, so these figures depend on its size.", "The shares of the highest filled and the lowest empty state are means over any states that are degenerate with them. Those within 0.3 eV can differ, since a flatter band nearby can outweigh that state.", "The rest of the states lies in shells that aren't named, such as most elements' outer s, or in no orbital, as between the atoms. Most metals' empty p shells aren't projected on, so their neighbours' counts and shares take in part of that weight.", "The remaining notes are on the crystal's structure and ground state.", "In our tests on oxides of divalent Mn or Ni, the gap in r²SCAN with a U was mostly too narrow, by up to 1.8 eV.", "r²SCAN+U can choose the wrong magnetic order, or give one to a crystal that really has none."], "structure": {"cell": {"a": 4.927, "b": 8.147, "c": 7.068, "beta": 109.23}, "sites": [["Li", "2a", 0.1483, 0, 0.4116], ["Li", "2a", 0.3343, 0.3276, 0.8508], ["Ni", "2a", 0.2968, 0.6867, 0.7797], ["P", "2a", 0.1061, 0.9987, 0.9811], ["P", "2a", 0.2891, 0.3902, 0.4141], ["O", "2a", 0.0776, 0.4946, 0.8824], ["O", "2a", 0.1058, 0.5172, 0.2462], ["O", "2a", 0.1187, 0.2331, 0.4016], ["O", "2a", 0.2699, 0.8394, 0.9953], ["O", "2a", 0.2994, 0.1481, 0.0154], ["O", "2a", 0.3213, 0.4794, 0.6099], ["O", "2a", 0.4203, 0.8645, 0.6128]], "relaxed_in": "r²SCAN+U (U = 2.4 eV on Ni)", "starting_structure": "a calculated one from the Materials Project"}, "values": {"filled_shells": {"Ni 3d": {"electrons_per_atom": 8.2, "centre_eV": -2.08, "lower_mark_eV": -4.8, "upper_mark_eV": -0.5}, "P 3p": {"electrons_per_atom": 1.1, "centre_eV": -5.42, "lower_mark_eV": -8.9, "upper_mark_eV": -2.5}, "O 2p": {"electrons_per_atom": 5.1, "centre_eV": -3.05, "lower_mark_eV": -6.7, "upper_mark_eV": -0.6}}, "shares_within_0.3_eV_of_the_valence_band_top_percent": {"O 2p": 75, "Ni 3d": 23, "the rest": 2}, "shares_within_0.3_eV_of_the_conduction_band_bottom_percent": {"Ni 3d": 86, "O 2p": 8, "P 3p": 2, "the rest": 4}, "shares_of_the_highest_filled_state_percent": {"O 2p": 77, "Ni 3d": 21, "the rest": 2}, "shares_of_the_lowest_empty_state_percent": {"Ni 3d": 87, "O 2p": 7, "P 3p": 2, "the rest": 5}}, "ground_state": {"method": "r²SCAN+U", "program": "our DFT code", "energy_above_hull_meV_per_atom": 9, "magnetic_order": "antiferromagnetic"}, "notes_on_the_results": {"notes": ["The remaining notes are on the crystal's structure and ground state.", "Only estimates put some other structures of this formula higher, so one may still be lower. They rest partly on stored DFT results in our DFT code's r²SCAN+U+rVV10, shifted by a fit to the scale of our DFT code's r²SCAN+U, and partly on structures that a learned potential relaxed, and DFT didn't."]}, "run_times": {"this_property": ["Our DFT code, r²SCAN+U single point with density of states (24 atoms, 72 k-points, 756-point k-mesh for the density of states, spin-polarised): 6.9 min on 16 vCPUs (Intel Xeon)."]}}